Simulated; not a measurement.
{"material": "amorphous SiO₂/largely crystalline HfO₂ with an oxide layer of 50% C and 50% Dy", "family": "dipole layers between amorphous silica and largely crystalline hafnia", "design": {"dopant": "Dy", "codopant": "C", "share": 50}, "added_cations_1e14_per_cm2": {"C": 3.63, "Dy": 3.63}, "method": "Learned potentials made this structure. NEP89 quenched the two films, and PET-MAD relaxed them, and then, with every mass set to 25 u, melted the middle of the stack at 5000 K, held it at 3200 K for 4.5 ps, cooled it to 1400 K in 9 ps and then to 100 K, and relaxed it. r²SCAN in our DFT code at 500 eV (PAW, Γ point, dipole correction) then relaxed it for up to 12 steps, towards 0.12 eV/Å. Atoms tagged 0 stayed where the potentials put them, and those tagged 2 moved as one body. The undoped stacks' and crystalline oxides' values were calculated beforehand in our DFT code, with the same PAW files. A threshold shift is the vacuum step of a blank, which is the same stack with a layer of HfO₂, less this stack's. The learned potential is poor for open 4f shells, so it melted Y in place of Dy, and only the DFT relaxation tells the two apart. There Dy is trivalent, with its 4f electrons held in the core, so their levels are left out of the gap. In trials with C alone, no chain of bonds joined the silica to the hafnia in 12 of 16 cells. The shift of such a cell is that of two separate faces with the oxide between them, and not of a bonded gate stack. About half of the carbon was free CO₂.", "check_against_measurements": "This method missed its check: for six elements, differences between mean shifts were 0.32 V off, where 0.25 was allowed and predicting no change gives 0.44. That supports a large change's direction, and not its size. The other quantities are unchecked. No measured shift was compared for C. Measured with Dy alone, in other stacks: about −0.25 V from a 1 nm cap, of which an unknown share reached the interface (Van Elshocht et al., Journal of Vacuum Science and Technology B 27, 209, 2009).", "limits": "There is no silicon channel, gate metal or fixed charge, and the layer was put at the interface by hand. The potentials have no explicit long-range electrostatics. PET-MAD's energies favour large dipoles more than r²SCAN's do, so it probably exaggerates differences between layers. The slab's free faces can set its gap. The melt's height is fixed by an assumed volume for each oxide, which the added thickness mostly repeats.", "note": "This is one small glass. Its step scatters from glass to glass by 0.6 to 1.2 V, depending on the layer, so only the mean of many is a prediction. A state's shares are as our DFT code divides it among the atoms, and another division would give other shares.", "caution": "Some of these results are doubtful; see the notes after them.", "zero_of_the_shifts": "The blank only adds HfO₂ to HfO₂, which should shift nothing, yet its vacuum step lies 0.26 ± 0.05 V from that of the stack with no layer, for an unknown cause. So the zero of these shifts is unsure by about that much, and those from the blank were mostly more negative than the measured ones.", "threshold_shift_of_all_cells_V": {"mean": -0.302, "standard_error": 0.087, "cells": 124, "mean_from_the_stack_with_no_layer": -0.033}, "r2SCAN": {"vacuum_step_hafnia_less_silica_eV": -1.018, "slab_gap_eV": 4.371, "highest_filled_state_shares": {"O": 0.95, "Si": 0.01, "Hf": 0.03, "Dy": 0.0, "C": 0.0}, "lowest_empty_state_shares": {"O": 0.41, "Si": 0.0, "Hf": 0.59, "Dy": 0.0, "C": 0.0}, "threshold_shift_V": -0.985, "largest_force_left_eV_per_angstrom": 0.304, "dopants": {"C": {"effective_coordination_number": 2.24, "oxygen_bond_angstrom": 1.191, "share_of_its_oxygens_on_Si": 0.0, "share_of_its_oxygens_on_Hf": 0.22}, "Dy": {"effective_coordination_number": 4.88, "oxygen_bond_angstrom": 2.232, "share_of_its_oxygens_on_Si": 0.53, "share_of_its_oxygens_on_Hf": 0.29}}, "Si_O_Si_bridges": 42, "oxygens_on_one_Si": 12, "O_O_bonds": 0}, "structure_from_the_learned_potentials": {"cell_angstrom": [10.5, 10.5, 30.0], "elements": "O O Si O Si Si Si O O O O Si O O O O O O O Si O Si O Si O Si Si O O Si O Si O O O O O Si O O Si O Si Si O O Si O O O O Si Si O O O Si O Si O O O O O O O O Si O Si Si O Hf O O Hf O Hf O O Hf O Hf O O O O O Hf Hf O O Hf O O O O Hf O O Hf O O O O O O O Hf Hf O O O O Hf O Hf O Hf Hf O O Hf Hf Hf O O Hf O O Hf O Hf O O O O Hf O Hf O O O O O Dy Dy C Dy O C C O C O O Dy O O O O O O O O O", "tags": "0111000110110110100101010110110110111100010001011111101100011000100111012211111112222121122112112121121111221221212222211222112122222111221121211111111111111111111111", "positions_angstrom": [[1.367, 3.552, 9.044], [0.844, 4.051, 11.537], [6.93, 4.805, 9.582], [5.682, 4.631, 13.376], [2.68, 0.043, 7.249], [1.785, 3.06, 7.548], [7.221, 2.867, 5.933], [8.71, 6.102, 15.155], [9.094, 9.485, 11.024], [1.906, 1.447, 7.481], [6.496, 9.339, 11.37], [8.218, 7.337, 14.211], [5.672, 4.278, 8.636], [1.578, 1.742, 13.786], [4.684, 6.837, 12.576], [3.459, 10.0, 8.595], [3.081, 3.939, 14.233], [0.466, 3.497, 6.622], [2.461, 7.602, 8.574], [10.204, 4.138, 12.734], [6.526, 1.433, 5.531], [0.12, 6.982, 12.798], [8.234, 2.994, 7.285], [7.646, 10.053, 10.567], [9.153, 5.465, 6.555], [6.023, 5.917, 12.441], [4.489, 1.018, 14.194], [6.089, 9.77, 6.765], [7.71, 1.135, 10.941], [4.278, 3.815, 13.101], [8.081, 5.749, 8.873], [0.158, 9.204, 10.92], [9.704, 5.65, 12.566], [5.876, 3.805, 6.146], [10.067, 2.115, 10.251], [0.472, 7.641, 11.314], [6.307, 5.593, 10.863], [1.012, 2.836, 10.462], [10.291, 7.312, 7.868], [7.688, 7.738, 7.343], [4.943, 3.433, 7.456], [5.69, 10.44, 14.138], [8.811, 6.591, 7.676], [9.366, 3.856, 6.403], [3.839, 0.305, 6.101], [3.631, 8.319, 10.721], [5.399, 0.698, 6.498], [2.07, 1.789, 11.134], [0.361, 3.904, 14.191], [7.248, 6.768, 13.037], [1.596, 6.624, 13.297], [9.336, 6.234, 16.639], [8.61, 2.455, 10.925], [5.242, 8.067, 8.555], [7.763, 3.552, 10.138], [0.462, 10.351, 17.35], [3.756, 8.474, 9.127], [8.5, 3.417, 5.013], [6.584, 8.789, 7.933], [3.392, 0.215, 13.063], [9.612, 7.968, 13.586], [1.533, 9.385, 6.952], [3.312, 3.668, 7.246], [7.314, 9.8, 8.982], [4.786, 2.285, 13.238], [0.505, 9.265, 9.345], [5.182, 1.82, 7.688], [1.731, 3.138, 14.675], [9.022, 3.072, 12.397], [1.976, 0.851, 12.481], [1.046, 8.33, 8.131], [1.01, 10.134, 11.977], [8.352, 9.625, 23.453], [4.854, 0.561, 24.98], [5.253, 8.074, 16.861], [1.044, 10.487, 19.492], [1.48, 9.587, 21.347], [3.101, 5.381, 20.329], [8.278, 9.233, 21.275], [4.556, 6.932, 20.443], [9.716, 2.386, 20.848], [10.1, 5.493, 23.171], [1.348, 4.374, 23.457], [3.102, 0.237, 23.168], [3.101, 5.485, 23.162], [8.397, 4.015, 21.343], [10.102, 0.242, 23.16], [3.343, 8.554, 14.639], [0.928, 7.371, 18.41], [6.602, 6.961, 24.553], [1.35, 0.559, 24.981], [10.139, 7.615, 16.914], [1.182, 3.994, 17.956], [1.348, 3.001, 24.931], [4.894, 1.794, 20.268], [6.806, 3.963, 19.203], [4.847, 3.003, 24.935], [8.473, 5.08, 19.454], [3.1, 2.959, 22.975], [9.517, 0.059, 15.638], [6.352, 3.016, 20.829], [8.349, 5.813, 24.987], [1.114, 1.621, 20.95], [1.787, 4.185, 21.295], [10.308, 8.76, 19.489], [9.514, 2.647, 16.823], [10.101, 8.216, 22.974], [6.601, 8.214, 22.97], [6.317, 7.974, 20.852], [10.102, 6.963, 24.559], [4.851, 5.812, 24.976], [1.872, 6.898, 20.834], [10.102, 2.966, 22.973], [8.156, 5.919, 17.69], [3.102, 6.958, 24.549], [3.101, 8.21, 22.966], [10.103, 1.709, 24.555], [6.603, 0.242, 23.163], [6.602, 1.707, 24.558], [2.966, 2.407, 20.811], [6.488, 0.823, 17.913], [8.353, 0.56, 24.981], [1.351, 9.624, 23.452], [3.102, 1.708, 24.559], [9.672, 7.711, 20.985], [4.649, 4.211, 21.323], [8.351, 8.255, 24.926], [3.105, 8.474, 20.8], [4.851, 8.253, 24.924], [8.353, 3.001, 24.928], [4.851, 4.37, 23.456], [6.602, 5.489, 23.164], [8.352, 4.376, 23.458], [3.035, 3.523, 19.096], [4.865, 9.387, 21.371], [7.917, 6.64, 20.726], [1.354, 8.253, 24.925], [4.853, 9.624, 23.452], [7.758, 1.534, 20.751], [7.78, 0.036, 19.308], [1.354, 5.812, 24.982], [1.76, 3.022, 16.298], [6.596, 2.963, 22.977], [10.185, 6.264, 19.619], [4.18, 1.315, 15.742], [2.79, 6.279, 11.538], [7.162, 10.287, 15.865], [9.805, 10.276, 16.836], [4.901, 8.997, 12.555], [2.755, 0.971, 19.103], [5.233, 6.97, 17.222], [8.666, 2.464, 16.071], [2.318, 7.38, 16.337], [2.81, 7.963, 15.473], [2.166, 5.708, 18.472], [2.352, 8.784, 18.92], [4.44, 1.702, 17.961], [7.416, 8.417, 15.041], [9.712, 0.851, 19.5], [0.043, 5.161, 16.908], [3.684, 4.356, 11.716], [7.768, 2.262, 15.356], [5.153, 5.873, 17.572], [10.085, 3.608, 19.27], [8.74, 9.929, 17.562], [6.671, 8.886, 19.218]]}, "structure_after_r2SCAN": {"cell_angstrom": [10.5, 10.5, 30.0], "elements": "O O Si O Si Si Si O O O O Si O O O O O O O Si O Si O Si O Si Si O O Si O Si O O O O O Si O O Si O Si Si O O Si O O O O Si Si O O O Si O Si O O O O O O O O Si O Si Si O Hf O O Hf O Hf O O Hf O Hf O O O O O Hf Hf O O Hf O O O O Hf O O Hf O O O O O O O Hf Hf O O O O Hf O Hf O Hf Hf O O Hf Hf Hf O O Hf O O Hf O Hf O O O O Hf O Hf O O O O O Dy Dy C Dy O C C O C O O Dy O O O O O O O O O", "tags": "0111000110110110100101010110110110111100010001011111101100011000100111012211111112222121122112112121121111221221212222211222112122222111221121211111111111111111111111", "positions_angstrom": [[1.367, 3.552, 9.044], [0.737, 3.978, 11.482], [6.926, 4.794, 9.567], [5.522, 4.486, 13.284], [2.68, 0.043, 7.249], [1.785, 3.06, 7.548], [7.221, 2.867, 5.933], [8.451, 5.869, 14.915], [8.978, 9.412, 10.991], [1.906, 1.447, 7.481], [6.367, 9.29, 11.317], [7.978, 7.226, 14.139], [5.672, 4.278, 8.636], [1.405, 1.662, 13.64], [4.456, 6.662, 12.508], [3.459, 10.0, 8.595], [2.932, 3.813, 14.202], [0.466, 3.497, 6.622], [2.461, 7.602, 8.574], [10.075, 4.076, 12.651], [6.526, 1.433, 5.531], [-0.109, 6.885, 12.697], [8.234, 2.994, 7.285], [7.542, 10.015, 10.573], [9.153, 5.465, 6.555], [5.828, 5.794, 12.374], [4.285, 0.881, 14.03], [6.089, 9.77, 6.765], [7.619, 1.094, 10.929], [4.091, 3.704, 13.025], [8.081, 5.749, 8.873], [0.031, 9.134, 10.875], [9.501, 5.552, 12.395], [5.876, 3.805, 6.146], [9.984, 2.068, 10.16], [0.296, 7.558, 11.232], [6.216, 5.536, 10.817], [0.932, 2.772, 10.408], [10.291, 7.312, 7.868], [7.688, 7.738, 7.343], [4.943, 3.433, 7.456], [5.505, 10.335, 13.965], [8.811, 6.591, 7.676], [9.366, 3.856, 6.403], [3.839, 0.305, 6.101], [3.565, 8.276, 10.704], [5.399, 0.698, 6.498], [1.963, 1.676, 11.03], [0.243, 3.884, 14.096], [6.976, 6.765, 12.942], [1.366, 6.503, 13.194], [9.027, 5.966, 16.422], [8.541, 2.39, 10.874], [5.242, 8.067, 8.555], [7.739, 3.53, 10.107], [0.066, 10.229, 17.129], [3.756, 8.474, 9.127], [8.5, 3.417, 5.013], [6.584, 8.789, 7.933], [3.219, 0.054, 12.945], [9.379, 7.846, 13.508], [1.533, 9.385, 6.952], [3.312, 3.668, 7.246], [7.314, 9.8, 8.982], [4.547, 2.158, 13.081], [0.505, 9.265, 9.345], [5.182, 1.82, 7.688], [1.548, 3.023, 14.565], [8.943, 2.952, 12.362], [1.836, 0.745, 12.378], [1.046, 8.33, 8.131], [0.843, 10.044, 11.949], [7.942, 9.218, 23.184], [4.444, 0.153, 24.711], [4.822, 8.752, 16.631], [0.666, 10.11, 19.243], [1.074, 9.184, 21.086], [2.717, 5.014, 20.158], [7.874, 8.844, 21.004], [4.166, 6.542, 20.212], [9.346, 2.028, 20.586], [9.689, 5.086, 22.903], [0.937, 3.967, 23.188], [2.692, -0.17, 22.9], [2.69, 5.077, 22.893], [8.007, 3.645, 21.065], [9.692, -0.165, 22.892], [3.083, 8.283, 14.447], [0.554, 6.96, 18.134], [6.192, 6.553, 24.285], [0.94, 0.152, 24.712], [9.738, 7.389, 16.696], [0.861, 3.691, 17.814], [0.937, 2.594, 24.662], [4.518, 1.411, 20.08], [6.375, 3.624, 18.933], [4.437, 2.595, 24.666], [8.068, 4.703, 19.171], [2.689, 2.551, 22.706], [9.025, 0.212, 15.564], [5.976, 2.652, 20.571], [7.939, 5.406, 24.718], [0.729, 1.231, 20.691], [1.349, 3.778, 21.025], [9.944, 8.365, 19.215], [8.738, 3.017, 16.158], [9.69, 7.809, 22.705], [6.191, 7.807, 22.702], [5.923, 7.581, 20.577], [9.691, 6.556, 24.29], [4.441, 5.404, 24.707], [1.475, 6.522, 20.633], [9.692, 2.559, 22.704], [7.832, 5.547, 17.408], [2.692, 6.55, 24.281], [2.691, 7.803, 22.697], [9.692, 1.302, 24.286], [6.193, -0.166, 22.894], [6.192, 1.3, 24.29], [2.579, 2.002, 20.59], [6.152, 0.569, 17.8], [7.942, 0.152, 24.712], [0.941, 9.217, 23.184], [2.691, 1.3, 24.29], [9.31, 7.32, 20.703], [4.254, 3.818, 21.079], [7.94, 7.847, 24.658], [2.707, 8.092, 20.531], [4.44, 7.845, 24.655], [7.943, 2.594, 24.66], [4.44, 3.962, 23.187], [6.192, 5.082, 22.896], [7.941, 3.969, 23.19], [2.668, 3.125, 18.878], [4.469, 8.996, 21.098], [7.532, 6.265, 20.434], [0.943, 7.846, 24.656], [4.442, 9.216, 23.184], [7.381, 1.176, 20.532], [7.42, -0.348, 19.132], [0.943, 5.405, 24.714], [1.46, 2.779, 16.161], [6.186, 2.555, 22.709], [9.821, 5.852, 19.38], [3.946, 1.134, 15.57], [2.599, 6.195, 11.45], [6.772, 10.183, 15.78], [9.384, 10.209, 16.673], [4.801, 8.818, 12.514], [2.426, 0.541, 18.92], [4.94, 7.629, 16.953], [7.836, 2.579, 15.594], [1.942, 7.016, 16.008], [2.475, 7.631, 15.187], [1.893, 5.369, 18.297], [1.962, 8.387, 18.642], [4.073, 1.384, 17.804], [7.167, 8.246, 15.03], [9.328, 0.446, 19.335], [-0.162, 5.032, 16.79], [3.487, 4.272, 11.656], [6.908, 2.116, 15.049], [4.966, 6.501, 17.188], [9.662, 3.199, 18.936], [8.392, 9.655, 17.361], [6.286, 8.498, 18.94]]}, "notes_on_the_results": {"known_limit": "Where our DFT code holds a lanthanide's 4f shell in the core, it uses pslibrary's PAW files with an added f projector. That projector was set by agreement with VASP, so a repeat in VASP isn't wholly independent. "}, "run_times": ["melt and quench of 2 cells with the learned potential PET-MAD, 64 runs (166 atoms): 3,417 to 6,874 s each on 4 vCPUs (AMD EPYC, Intel Xeon).", "r²SCAN relaxation in our DFT code, 124 runs (166 atoms): 164 to 922 s each on 16 vCPUs (AMD EPYC, Intel Xeon).", "HSE06 single point in our DFT code, 4 runs (166 atoms): 474 to 797 s each on 16 vCPUs (AMD EPYC, Intel Xeon)."]}